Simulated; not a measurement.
{"formula": "Mn2Ge", "space_group": "I4/mmm", "property": "relaxed structure and formation energy", "method": {"name": "r²SCAN", "program": "dft", "known_error": "On magnetic metals in our tests, it missed measured formation enthalpies by 0.08 eV per atom and volumes by 2% on average. Its competing phases and elements may have used one too. Put on one zero, their energies agreed within 0.13 meV per atom in nine of ten, but about one magnetic run in fifty ended in another state."}, "notes": ["A learned potential took the relaxation's first steps, and DFT finished it. No distortion of lower symmetry was looked for, except any that an order of spins or orbitals brings, so the crystal may be unstable against one.", "The hull is built from a list of measured and predicted phases of these elements, in the same method. Most of those were relaxed by a learned potential and then loosely by DFT, which in a few left the potential's cell as it was.", "In our tests the cohesive energies of 22 transition metals missed by 0.4 eV per atom on average, and a compound carries its elements' errors in proportion.", "The states at the Fermi level are averaged over about 0.1 eV.", "A label such as Mn1 counts that element's sites, in the structure's order.", "The formation energy is relative to antiferromagnetic δ-Mn (lower in r²SCAN than its usual form) and diamond Ge.", "r²SCAN can give a metal moments that are too large, or that the real one lacks, and can choose the wrong order.", "r²SCAN's large moments on Mn made several metals' volumes over 5% too large in our tests."], "caution": "Some of these results are doubtful; see the notes after them.", "values": {"formation_energy_eV_per_atom": -0.157, "energy_above_hull_meV_per_atom": 25, "cohesive_energy_eV_per_atom": 3.6, "band_gap_eV": 0.0, "states_at_fermi_level_per_eV_per_atom": 0.51, "unenhanced_sommerfeld_coefficient_mJ_per_K2_per_mol_of_atoms": 1.2, "density_g_per_cm3": 6.82, "volume_Å3_per_atom": 14.81, "magnetic_order": "ferrimagnetic", "kind_of_order_is_decided_in_this_method": true, "net_moment_μB_per_formula_unit": 2.76, "dimensions_of_bonding": 3, "is_polar": false, "nearest_neighbours_Å": {"Mn–Ge": 2.54}, "neighbours": {"Mn1": "4 Ge at 2.54 Å and 8 Mn (4 at 2.63 and 4 at 2.83 Å) [cuboctahedron]", "Mn2": "5 Ge (1 at 2.54 and 4 at 2.66 Å) and 4 Mn at 2.83 Å", "Ge": "9 Mn (5 at 2.54 and 4 at 2.66 Å)"}, "shortest_distances_of_other_pairs_Å": {"Ge–Ge": 3.46}, "lowest_mixture_of_other_formulas": [{"formula": "Mn5Ge3", "space_group": "P6_3/mcm", "share_of_atoms": 0.533, "formation_energy_eV_per_atom": -0.193, "structure_is_from": "the Materials Project"}, {"formula": "Mn5Ge2", "space_group": "Ibam", "share_of_atoms": 0.467, "formation_energy_eV_per_atom": -0.169, "structure_is_from": "the Materials Project"}], "energy_above_that_mixture_meV_per_atom": 25}, "structure": {"cell": {"a": 3.724, "c": 12.814}, "sites": [["Mn", "4c", 0, 0.5, 0], ["Mn", "4e", 0, 0, 0.1666], ["Ge", "4e", 0, 0, 0.3649]], "relaxed_in": "r²SCAN", "before_relaxation": {"source": "a calculated one from the Alexandria database", "space_group": "I4/mmm", "cell": {"a": 3.577, "c": 12.655}, "sites": [["Mn", "4c", 0, 0.5, 0], ["Mn", "4e", 0, 0, 0.1666], ["Ge", "4e", 0, 0, 0.3611]]}}, "notes_on_the_results": {"notes": ["Another structure of this formula, one built by analogy with a form of Ni₂Ge, in space group Pnma, lies 11 meV per atom below the crystal. That structure has a formation energy of −0.168 eV per atom and 15.0 Å³ per atom, and is listed with 12 atoms in its primitive cell. On its own mesh of k-points, that structure's gap is zero in r²SCAN.", "Another structure of this formula, one from the Materials Project in space group P6_3/mmc, lies 18 meV per atom above the crystal.", "In its magnetic order, a distortion shifts atoms by up to 0.02 Å, which is averaged out in the structure that is given."]}, "run_times": {"relaxation_and_ground_state": ["The learned potential PET-OMat, first guess at the structure, which DFT may not use (6 atoms): 9 s on 4 vCPUs (Intel Xeon).", "r²SCAN single point, 12 runs (spin-polarised): from 10 s (6 atoms, 147 k-points) to 31 s (6 atoms, 1,024 k-points) on 4 vCPUs (AMD EPYC), summing to 3.5 min.", "r²SCAN single point, 6 runs (12 atoms, spin-polarised): from 9 s (256 k-points, light settings) to 16 s (512 k-points) on 16 vCPUs (AMD EPYC), summing to 73 s.", "r²SCAN relaxation, 4 runs (spin-polarised): from 12 s (6 atoms, 400 k-points, 6 steps) to 16 s (12 atoms, 196 k-points, 8 steps) on 16 vCPUs (AMD EPYC), summing to 53 s.", "r²SCAN single point with band energies (6 atoms, 1,024 k-points, bands at 223 k-points, spin-polarised): 41 s on 16 vCPUs (Intel Xeon).", "Together these used 59 vCPU-minutes."]}}